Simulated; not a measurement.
{"formula": "AlSb", "space_group": "P6_3mc", "property": "surface energy and band edges", "of": {"face": "(1 0 -1 0)", "termination": "AlSb, with AlSb at 1.25 Å beneath it as cut"}, "method": {"name": "r²SCAN+rVV10 on a slab, with HSE06 for the band edges that are marked so", "program": "dft", "known_error": "In our tests on ten faces, ionisation energies were on average 0.4 eV off in HSE06 and 0.8 in r²SCAN, and up to 1.1 and 1.7 too low (MgO), and seven faces' affinities 0.3 and 0.4 eV off on average, and up to 0.9 and 1.2; the surface energy is untested."}, "notes": ["The band edges are the crystal's own, and leave out the face's states in the gap.", "The cut breaks 6.4 Al–Sb (2.66 Å) bonds per nm², for the two new faces together.", "The slab is bare and stoichiometric. A learned potential (PET-OMat) chose its cut and starting positions, from which r²SCAN+rVV10 relaxed it, with its middle held. A reconstruction may have been missed.", "The remaining notes are on the crystal's structure and ground state.", "The gap in r²SCAN+rVV10 is typically 20 to 30% too narrow, by our tests.", "With spin–orbit coupling a gap in r²SCAN+rVV10 is usually too narrow, so it needn't be nearer the real one than the gap without."], "structure": {"cell": {"a": 4.339, "c": 7.156}, "sites": [["Al", "2b", "1/3", "2/3", 0], ["Sb", "2b", "1/3", "2/3", 0.3736]], "relaxed_in": "r²SCAN+rVV10", "starting_structure": "a calculated one from the Materials Project", "slab": {"atoms": 24, "thickness_A": 22.5, "surface_cell": {"a": 4.34, "b": 7.16, "gamma": 90.0}}}, "values": {"surface_energy_J_per_m2": 0.67, "ionisation_energy_eV": 4.98, "electron_affinity_eV": 3.59, "ionisation_energy_hse06_eV": 5.11, "electron_affinity_hse06_eV": 3.47, "gap_at_face_eV": 1.18, "empty_surface_states_below_conduction_bottom_eV": 0.21, "tensile_surface_stress_averaged_over_directions_N_per_m": 0.5, "outer_atoms_move_out_from_slab_middle_A": {"Al": -0.61, "Sb": 0.26}}, "measured": ["Measured on AlSb (zincblende, F-43m): electron affinity 3.65 eV.", "Measured on AlSb (zincblende, F-43m): electron affinity 3.64 eV (298 K).", "Measured on AlSb (phase not stated): ionisation energy 5.22 eV (photothreshold)."], "ground_state": {"method": "r²SCAN+rVV10", "program": "dft", "energy_above_hull_meV_per_atom": 7, "magnetic_order": "none"}, "notes_on_the_results": {"notes": ["The values leave out spin–orbit coupling, which takes the crystal's gap from 1.39 to 1.17 eV, and can move both band edges.", "The remaining notes are on the crystal's structure and ground state.", "The crystal lies 7 meV per atom above another structure of this formula, a measured one (COD 9008832) in space group F-43m."]}, "run_times": {"this_property": ["The learned potential PET-OMat, first guess at the structure, which DFT may not use (4 atoms): 11 s on 4 vCPUs (Intel Xeon).", "The learned potential PET-OMat, screening and relaxations of candidate slabs, 3 runs (at most 128 atoms): from 30 s (1 face) to 2.6 min (12 faces) on 16 vCPUs, summing to 4.0 min.", "r²SCAN+rVV10 relaxation in a fixed cell, 6 runs (cell with vacuum): from 11 s (16 atoms, 12 k-points, 4 steps) to 28 s (48 atoms, 6 k-points, 4 steps) on 16 vCPUs (AMD EPYC), summing to 2.0 min.", "r²SCAN+rVV10 single point, 9 runs: from 5 s (4 atoms, 105 k-points) to 40 s (32 atoms, 4 k-points, cell with vacuum) on 4 vCPUs (AMD EPYC), summing to 2.6 min.", "r²SCAN+rVV10 single point, 3 runs (cell with vacuum): from 16 s (40 atoms, 9 k-points) to 20 s (48 atoms, 6 k-points) on 16 vCPUs (AMD EPYC), summing to 55 s.", "r²SCAN+rVV10 single point with band energies, 3 runs (cell with vacuum): from 26 s (24 atoms, 15 k-points, bands at 26 k-points) to 51 s (48 atoms, 6 k-points, bands at 14 k-points) on 16 vCPUs (AMD EPYC), summing to 1.9 min.", "r²SCAN+rVV10 single point with band energies, 2 runs (4 atoms, bands at 1 k-point): 5 s (75 k-points) and 6 s (144 k-points) on 4 vCPUs (AMD EPYC).", "HSE06 single point with band energies (4 atoms, 144 k-points, bands at 1 k-point): 10 s on 16 vCPUs (AMD EPYC).", "HSE06 single point, 3 runs (cell with vacuum): from 14 s (16 atoms, 6 k-points) to 52 s (32 atoms, 4 k-points) on 16 vCPUs (AMD EPYC), summing to 98 s.", "Together these used 3.0 vCPU-hours.", "These runs were for 3 cuts of its faces together."]}}